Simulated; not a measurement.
{"formula": "SrLaCu2Si2", "space_group": "P-3m1", "property": "surface energy and work function", "of": {"face": "(0 1 -1 2)", "termination": "Cu, with Si at 0.10 Å beneath it as cut"}, "method": {"name": "r²SCAN on a slab", "program": "dft", "known_error": "In our r²SCAN tests, work functions were 0.2 eV too low on average and up to 0.7 (37 faces of 16 crystals), and five elements' mean surface energies within 21% of measurement; compounds' are untested."}, "notes": ["The surface stress is rough: in our test on one face of a metal, it went from 0.8 to 1.9 N/m with the mesh and the thickness.", "The slab is bare and stoichiometric. A learned potential (PET-OMat) chose its cut and starting positions, from which r²SCAN relaxed it. A reconstruction may have been missed, and no other thickness was tried."], "caution": "Some of these results are doubtful; see the notes after them.", "values": {"surface_energy_J_per_m2": 0.96, "work_function_eV": 3.52, "tensile_surface_stress_averaged_over_directions_N_per_m": 0.4, "outer_atoms_move_out_from_slab_middle_A": {"Cu": -0.22}}, "structure": {"cell": {"a": 4.162, "c": 8.847}, "sites": [["Sr", "1a", 0, 0, 0], ["La", "1b", 0, 0, 0.5], ["Cu", "2d", "1/3", "2/3", 0.2575], ["Si", "2d", "1/3", "2/3", 0.7394]], "relaxed_in": "r²SCAN", "starting_structure": "a calculated one from the Alexandria database", "slab": {"atoms": 30, "thickness_A": 14.0, "surface_cell": {"a": 4.16, "b": 11.41, "gamma": 90.0}}}, "ground_state": {"method": "r²SCAN", "program": "dft", "energy_above_hull_meV_per_atom": 9, "magnetic_order": "none"}, "notes_on_the_results": {"notes": ["Those differ slightly, which adds to the error of any difference between the runs, and can by itself fail a check.", "The cut breaks 8.4 La–Cu (3.22 Å), 8.4 Sr–Si (3.33 Å), 4.2 Cu–Si (2.40 Å), 4.2 La–Si (3.20 Å) and 4.2 Sr–Cu (3.31 Å) bonds per nm², for the two new faces together."]}, "run_times": {"this_property": ["The learned potential PET-OMat, first guess at the structure, which DFT may not use (6 atoms): 8 s on 4 vCPUs (AMD EPYC).", "The learned potential PET-OMat, screening and relaxations of candidate slabs, 3 runs (at most 112 atoms): from 25 s (1 face) to 2.8 min (13 faces) on 16 vCPUs, summing to 3.9 min.", "r²SCAN relaxation in a fixed cell, 3 runs (cell with vacuum): from 29 s (24 atoms, 45 k-points, 4 steps) to 90 s (24 atoms, 45 k-points, 5 steps) on 16 vCPUs, summing to 2.7 min.", "r²SCAN single point, 3 runs: from 23 s (12 atoms, 832 k-points) to 92 s (30 atoms, 65 k-points, cell with vacuum) on 16 vCPUs, summing to 3.1 min.", "r²SCAN single point, 2 runs (6 atoms): 95 s (1,560 k-points) and 99 s (1,638 k-points) on 4 vCPUs (Intel Xeon).", "r²SCAN single point (24 atoms, 104 k-points, cell with vacuum): 73 s on 16 vCPUs (Intel Xeon).", "Together these used 3.2 vCPU-hours.", "These runs were for 3 cuts of its faces together."]}}